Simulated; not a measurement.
{"formula": "SrPd2Zn", "space_group": "R-3m", "property": "relaxed structure and formation energy", "method": {"name": "r²SCAN", "program": "dft", "known_error": "On alloys and other crystals with few anions or none in our tests, it missed measured formation enthalpies by 0.05 eV per atom and volumes by 1.5% on average. Its competing phases and elements may have used any of our builds. Put on one zero, their energies agreed within 0.13 meV per atom in nine of ten, but about one magnetic run in fifty ended in another state."}, "notes": ["A learned potential took the relaxation's first steps, and DFT finished it. No distortion of lower symmetry was looked for, except any that an order of spins or orbitals brings, so the crystal may be unstable against one.", "The hull is built from a list of measured and predicted phases of these elements, in the same method. Most of those were relaxed by a learned potential and then loosely by DFT, which in a few left the potential's cell as it was.", "In our tests the cohesive energies of 22 transition metals missed by 0.4 eV per atom on average, and a compound carries its elements' errors in proportion.", "The states at the Fermi level are averaged over about 0.1 eV.", "The formation energy is relative to fcc Sr (ferromagnetic in r²SCAN, unlike the real metal; the moments lower that metal by about 8 meV per Sr atom), fcc Pd (ferromagnetic in r²SCAN, unlike the real metal; the moments lower that metal by about 10 meV per Pd atom) and hcp Zn."], "values": {"formation_energy_eV_per_atom": -0.614, "energy_above_hull_meV_per_atom": 51, "cohesive_energy_eV_per_atom": 3.48, "band_gap_eV": 0.0, "states_at_fermi_level_per_eV_per_atom": 0.31, "unenhanced_sommerfeld_coefficient_mJ_per_K2_per_mol_of_atoms": 0.73, "density_g_per_cm3": 7.0, "volume_Å3_per_atom": 21.69, "magnetic_order": "none", "dimensions_of_bonding": 3, "is_polar": false, "nearest_neighbours_Å": {"Pd–Zn": 2.59, "Sr–Pd": 3.08}, "neighbours": {"Sr": "8 Pd (2 at 3.08 and 6 at 3.29 Å) and 6 Zn at 3.62 Å", "Pd": "3 Zn at 2.59 Å, 3 Pd at 2.73 Å and 4 Sr (1 at 3.08 and 3 at 3.29 Å)", "Zn": "6 Pd at 2.59 Å and 6 Sr at 3.62 Å [distorted icosahedron]"}, "lowest_mixture_of_other_formulas": [{"formula": "SrPd3Zn2", "space_group": "P6/mmm", "share_of_atoms": 0.75, "formation_energy_eV_per_atom": -0.676, "structure_is_from": "Alexandria"}, {"formula": "SrPd", "space_group": "Cmcm", "share_of_atoms": 0.25, "formation_energy_eV_per_atom": -0.606, "structure_is_from": "the Materials Project"}], "energy_above_that_mixture_meV_per_atom": 45}, "structure": {"cell": {"a": 4.403, "c": 15.506}, "sites": [["Sr", "3a", 0, 0, 0], ["Pd", "6c", 0, 0, 0.1985], ["Zn", "3b", 0, 0, 0.5]], "relaxed_in": "r²SCAN", "before_relaxation": {"source": "a calculated one from the Alexandria database", "space_group": "R-3m", "cell": {"a": 4.448, "c": 15.554}, "sites": [["Sr", "3a", 0, 0, 0], ["Pd", "6c", 0, 0, 0.2001], ["Zn", "3b", 0, 0, 0.5]]}}, "notes_on_the_results": {"notes": ["The crystal lies 51 meV per atom above another structure of this formula, one built by analogy with a form of SrPd₂Au, in space group R-3m too but with its atoms arranged differently. That structure has a formation energy of −0.665 eV per atom and 19.2 Å³ per atom, and is listed with 12 atoms in its primitive cell. On its own mesh of k-points, that structure's gap is zero in r²SCAN.", "No lower state came from starting with parallel spins."]}, "run_times": {"relaxation_and_ground_state": ["The learned potential PET-MAD, first guess at the structure, which DFT may not use (4 atoms): 10 s on 4 vCPUs (AMD EPYC).", "r²SCAN single point, 4 runs (4 atoms): from 7 s (100 k-points, spin-polarised) to 11 s (432 k-points, spin-polarised, light settings) on 4 vCPUs (Intel Xeon), summing to 35 s.", "r²SCAN relaxation (4 atoms, 500 k-points, 4 steps): 12 s on 4 vCPUs (Intel Xeon).", "r²SCAN relaxation (4 atoms, 2,560 k-points, 5 steps): 16 s on 16 vCPUs (Intel Xeon).", "r²SCAN single point with band energies (4 atoms, 675 k-points, bands at 264 k-points): 25 s on 4 vCPUs (Intel Xeon).", "Together these used 9.7 vCPU-minutes."]}}